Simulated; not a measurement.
{"formula": "Ba3Au2Bi4", "space_group": "C2/m", "property": "orbital make-up of the electronic states", "method": {"name": "r²SCAN+rVV10, with Löwdin's projections of the states", "program": "our DFT code", "known_error": "In our tests on 61 crystals, our DFT code and VASP agreed within 0.05 eV on a centre and 1 point on a share nine times in ten, but another choice of orbitals often changes a share by 10 to 60% of itself, and typically moves a centre by 0.1 eV, or by 0.3 for an early metal's d and 0.7 for a metal's p."}, "notes": ["Our DFT code projects the states on free atoms' orbitals, made orthogonal by Löwdin's method, and our own script averages over energy, so counts and shares are approximate.", "A shell's centre is the mean energy of the middle 80% of its filled states, over all its element's atoms, and its marks are the means around their 10% and 90% points. Its count includes its share of the bonds, so a formally empty shell has one too.", "Energies are from the Fermi level, and states are counted down to −12 eV, or −17 for Ba 5p, Bi 6s and Bi 6p. A shell may have gaps between its marks, so its centre is a mean and needn't be a level. Weight in a distant band can pull a mark far out, and the centre too.", "Densities of states are of both spins, and are converged to about 5%, except beside narrow peaks and in dips. Those at the Fermi level are averaged over about 0.1 eV, so beside a steep edge they take in its tail.", "The rest of the states lies in shells that aren't named, such as most elements' outer s, or in no orbital, as between the atoms. Most metals' empty p shells aren't projected on, so their neighbours' counts and shares take in part of that weight.", "The empty d shell of Ba is projected on for the shares, and not for the counts.", "The d shell of Ba is wide enough to take in part of the neighbours' states, so its weight at the Fermi level can be too high.", "These states are calculated without spin–orbit coupling, which would split Au 5d, Ba 5p and Bi 6p."], "values": {"filled_shells": {"Ba 5p": {"electrons_per_atom": 6.0, "centre_eV": -14.16, "lower_mark_eV": -14.3, "upper_mark_eV": -13.8}, "Au 5d": {"electrons_per_atom": 9.8, "centre_eV": -4.73, "lower_mark_eV": -5.4, "upper_mark_eV": -3.8}, "Bi 6s": {"electrons_per_atom": 1.8, "centre_eV": -11.08, "lower_mark_eV": -12.2, "upper_mark_eV": -7.2}, "Bi 6p": {"electrons_per_atom": 4.0, "centre_eV": -2.49, "lower_mark_eV": -5.7, "upper_mark_eV": -0.7}}, "states_at_the_fermi_level_per_eV_per_atom": 0.35, "mean_states_per_eV_per_atom_in_ranges_from_the_fermi_level": {"−1.5 to 0 eV": 0.46, "−0.3 to 0 eV": 0.26, "0 to 0.3 eV": 0.53, "0 to 1.5 eV": 0.52}, "shares_at_the_fermi_level_percent": {"Bi 6p": 48, "Ba 5d": 29, "Bi 6s": 6, "Au 5d": 3, "the rest": 13}, "states_at_the_fermi_level_per_eV_per_atom_of_its_element": {"Ba 5d": 0.3, "Au 5d": 0.054, "Bi 6s": 0.05, "Bi 6p": 0.38}}, "structure": {"cell": {"a": 13.089, "b": 5.012, "c": 9.814, "beta": 103.89}, "sites": [["Ba", "2a", 0, 0, 0], ["Ba", "4i", 0.3429, 0, 0.3301], ["Au", "4i", 0.4059, 0, 0.7241], ["Bi", "4i", 0.0759, 0, 0.3921], ["Bi", "4i", 0.2862, 0, 0.9275]], "relaxed_in": "r²SCAN+rVV10", "starting_structure": "a calculated one from the Alexandria database"}, "ground_state": {"method": "r²SCAN+rVV10", "program": "our DFT code", "energy_above_hull_meV_per_atom": 93, "magnetic_order": "none"}, "notes_on_the_results": {"notes": ["Within 1.5 eV of the Fermi level the density of states, per eV and atom and averaged over about 0.1 eV, is highest (0.70) at −1.15 eV. Within 1.5 eV of the Fermi level it is lowest (0.22) at +0.45 eV."]}, "run_times": {"this_property": ["Our DFT code, r²SCAN+rVV10 single point with density of states, 2 runs (9 atoms, 256 k-points, 1,372-point k-mesh for the density of states): 61 to 62 s each on 16 vCPUs.", "Of these, the runs added for the analysis of the shells (methods run: r²SCAN+rVV10) used 16 vCPU-minutes.", "Of these, the runs added for the analysis of the Fermi level (methods run: r²SCAN+rVV10) used 17 vCPU-minutes.", "A calculation may also rest on runs that weren't added for it."]}}